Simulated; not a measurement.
{"property": "core-level binding energies and their shifts (XPS)", "surface": "AlN(0001), with three F for every four top Al atoms", "species": "InMe3 (trimethylindium), adsorbed whole. 1 of its C is bonded to 1 Al of the surface; its In is bonded to 1 F of the surface. Within the slab 5 Al–F bonds opened and 1 Al–F bond formed.", "structure_from": "r²SCAN+rVV10 in our DFT code relaxed it, after a search with a learned potential. It's a structure in which the adsorbate stays whole, but not the lowest. In that functional it lies at -2.63 eV from the clean slab and the free adsorbate.", "series": ["Core levels after adsorption of the compounds MMe3 on AlN(0001), with three F for every four top Al atoms, changing the central atom M", "Core levels after adsorption of InMe3 on F-ended (0001) faces of semiconductors, changing the compound", "Core levels after adsorption of InMe3 on AlN(0001), changing how the surface is ended"], "slab": "The slab was cut from the bulk crystal, with 4 bilayers, and H on three in four of the back's N atoms, which fills its bands. The lowest 2 bilayers and those H are held. The top's arrangement is the lowest in DFT of several that annealing with the learned potential PET-MAD-S proposed. Here its cell has 48 N, 48 Al, 18 H, 9 F, In and 3 C in all, on 1.00 nm², which makes 1.00 of the added species per nm². The slab is undoped, so the field of the crystal's spontaneous polarisation isn't screened by carriers. Its lowest empty level lies at its back, which narrows its gap and can take an adsorbate's electron. In the pattern that was calculated for this cell, two F in three lean into uneven bridges.", "definition": "A binding energy is the energy that takes one electron out of that atom's core shell, with the other electrons relaxed and the nuclei held, as in the main line of an X-ray photoelectron spectrum (XPS). It counts from the clean face's vacuum level, with the substrate's own lines held where they are on the clean face, as spectra are aligned in practice. A measured spectrum counts from the sample's Fermi level, and so lies several eV lower, so it's the distances between the lines here, the substrate's included, that compare with one. A shift is this line less the other, so that a positive one is a higher binding energy. Its initial-state part is the change in the depth of the shell's Kohn–Sham level without a hole, and its final-state part is the rest, which is negative where the hole is better screened. Satellites, multiplets and vibrations are left out.", "method": "Plane-wave PAW DFT in VASP 6.6.1, in r²SCAN, HSE06 and PBEsol, all on that one structure, with a cutoff of 450 eV, real-space projectors, Gaussian smearing of 0.05 eV, the Γ point, and the Coulomb kernel cut off across the vacuum. The PAW files are N_GW, Al_GW, H, F, In_d and C. Each energy is the difference of two self-consistent total energies, with and without the hole (ΔSCF). The hole is spherical and has no spin, and the rest of the core is frozen. The runs have no spin. The electron leaves the slab. Our own classical correction turns the thin slab, with a hole in every cell, into a thick solid with one hole. It treats the hole as a charge in a layered dielectric (after Komsa and Pasquarello, Phys. Rev. Lett. 110, 095505, 2013), whose permittivity is the slab's own answer to a field in r²SCAN. With a hole the bands' fillings are held, with few or no empty bands, so VASP's warnings of too few bands and of their order are expected. The energy is minimised until a step gains under 3 meV, or for at most 16 steps (twice, if those still gain over 30), in PBEsol from the ground state's orbitals, and then in each other functional from the last one's. That aims at the state which grows out of the ground state, though where the hole pulls an empty level down, electrons can drift into it. Charges are Bader's, from critic2, and count the hole's own. They're only a rough guide to a shift, since a hole makes its atom's basin swell, and the border between two atoms of one element moves easily. So a species' gain of Bader electrons overstates what the hole draws from the slab, most of all where its atom is bonded to the surface. A bond here is a distance within about 0.4 Å of the sum of two covalent radii.", "scale": "The calculation gives only differences, so each functional is made to match one measured line of each element, which no shift depends on: In 3d5/2 at 443.9 eV from the Fermi level in indium (as given by the X-Ray Data Booklet), with HSE06 made to match r²SCAN on InMe3 gas instead; C 1s at 290.84 eV in CH4 gas (as given by Wang and Chong, 2025); Al 2p3/2 at 72.7 eV from the Fermi level in aluminium (as given by Preobrajenski et al., 2021), with HSE06 made to match r²SCAN on AlCl3 gas instead; F 1s at 694.31 eV in HF gas (as given by Beach, 1985); N 1s at 405.52 eV in NH3 gas (as given by Jana and Herbert, 2023). ", "known_errors": "Our lab check was on OH, water and small molecules on oxides, half of them on TiO₂. r²SCAN missed 14 measured shifts between two lines of one element in one sample by 0.30 eV on average, or 11% of their mean size (HSE06 by 0.31 eV and PBEsol by 0.29 eV), and by 1.1 at most, and had the right sign in 14 of the 14 of 0.2 eV or more. It missed 4 distances between lines of unlike elements by 0.34 eV on average, or 0.16% (HSE06 by 0.26 eV and PBEsol by 0.53 eV), and by 0.5 at most. That met our own marks. It had no case like this one, with such a species on this sort of substrate, so these values' errors may be larger. The scale of In and Al is set in a metallic crystal, and carries over to other materials less well. On such scales r²SCAN's binding energies of gases were off from measurements by -0.1 to +0.1 eV for Sn, -1.2 to -0.3 eV for Ti, -1.1 to -0.3 eV for Cr, +0.3 to +0.4 eV for Fe and +0.2 to +0.9 eV for Co (at most 0.3%), and no other element was tested. A distance between such a line and another element's has that error too, and shifts between like compounds should be surer. On the molecules by which we chose the PAW files, r²SCAN's shifts differed on average from those of all-electron PySCF, whose whole core relaxes, by 0.04 eV for In (2%; 3 molecules; 0.08 eV in the final-state part alone), 0.05 eV for C (1%; 10 molecules; 0.03 eV in the final-state part alone), 0.15 eV for Al (6%; 6 molecules; 0.09 eV in the final-state part alone), 0.03 eV for F (3%; 8 molecules; 0.01 eV in the final-state part alone) and 0.04 eV for N (1%; 8 molecules; 0.02 eV in the final-state part alone). In tests on a few insulators and semiconductors, a line moved by 0.03 eV on average and 0.16 at most with the holes twice as far apart, at the same coverage (21 holes, in PBEsol); by 0.03 eV on average and 0.10 at most with a thicker slab (9 holes, in PBEsol); by 0.01 eV on average and 0.08 at most with a finer k-mesh (15 holes, in PBEsol); by 0.03 eV on average and 0.13 at most with a cutoff of 600 eV and exact projectors (9 holes, in r²SCAN). Between our thin slabs of one compound, the distance of the substrate's own lines from each other varies by up to about 0.4 eV (0.7 in SrTiO₃). No shift of a surface species from a free molecule was checked against measurements, and such a one also has the error of the face's vacuum level. The lines are for this coverage, and include the field of the species in the other cells. In three PBEsol tests outside metals, a quarter of the coverage moved a line by 0.14 to 0.37 eV, or 14 to 27% of the species' change to the vacuum level. A line also depends on its structure: bonds 0.02 Å shorter moved one molecule's Hf 4f by 0.22 eV.", "doubts_on_the_structure": ["It counts as whole, but has 1 In–C bond stretched by over 18%, and so has gone part of the way to a reaction."], "not_calculated": "The lines of 1 further sort of atom in or beside the species.", "substrate": {"about": "Its own lines are of a hole on one atom near the clean slab's middle, which is only 5 Å under its outermost atoms, moved by their initial-state shifts to the mean of that element's atoms there.", "doubt": "This polar slab has a field of its own, which tilted the inner levels by about 0.38 eV a bilayer in a PBEsol test of one ending. That lowers the top's lines against the substrate's own by roughly 0.55 eV, which isn't taken out, and can be most of a shift.", "binding_energy_eV": {"Al 2p3/2": {"r²SCAN": 80.04, "HSE06": 80.06, "PBEsol": 79.88}, "N 1s": {"r²SCAN": 403.33, "HSE06": 403.48, "PBEsol": 403.47}}, "standard_deviation_of_those_atoms'_levels_in_r²SCAN_eV": {"Al": 0.25, "N": 0.09}, "electronic_permittivity_in_the_slab's_middle_in_r²SCAN": 4.3, "change_of_the_vacuum_level_from_the_clean_face's_in_r²SCAN_eV": -1.01}, "lines": [{"line": "In 3d5/2", "atom": "In1", "which_is": "In in InMe3, bonded to 2 C, and to F of the surface", "atoms_like_it_with_itself": 1, "bond_lengths_ang": {"C": [2.11, 2.14], "surface F": [2.2]}, "height_over_the_clean_face's_outermost_heavy_atom_ang": 1.6, "binding_energy_eV": {"r²SCAN": 452.23, "HSE06": 452.28, "PBEsol": 452.11}, "shifts": [{"from": "free InMe3's In bonded to 3 C", "eV": {"r²SCAN": 1.73, "HSE06": 1.79, "PBEsol": 1.61}, "initial-state_part_in_r²SCAN_eV": 2.78, "final-state_part_in_r²SCAN_eV": -1.05}], "in_r²SCAN": {"bader_charge_without_and_with_the_hole_e": [1.39, 1.78], "species'_gain_of_bader_electrons_with_the_hole": 0.17, "correction_for_the_hole's_images_already_included_eV": 3.63}}, {"line": "C 1s", "atom": "C2", "which_is": "C in InMe3, bonded to 3 H, and to Al of the surface", "atoms_like_it_with_itself": 1, "bond_lengths_ang": {"H": [1.09, 1.1, 1.1], "surface Al": [2.0]}, "height_over_the_clean_face's_outermost_heavy_atom_ang": 0.3, "binding_energy_eV": {"r²SCAN": 289.39, "HSE06": 289.47, "PBEsol": 289.46}, "shifts": [{"from": "free InMe3's C bonded to 3 H and In", "eV": {"r²SCAN": 0.04, "HSE06": 0.08, "PBEsol": -0.01}, "initial-state_part_in_r²SCAN_eV": 1.14, "final-state_part_in_r²SCAN_eV": -1.1}], "in_r²SCAN": {"bader_charge_without_and_with_the_hole_e": [-0.79, -1.42], "species'_gain_of_bader_electrons_with_the_hole": 0.2, "correction_for_the_hole's_images_already_included_eV": 3.44}}, {"line": "C 1s", "atom": "C3", "which_is": "C in InMe3, bonded to 3 H and In", "atoms_like_it_with_itself": 1, "bond_lengths_ang": {"H": [1.09, 1.09, 1.09], "In": [2.11]}, "height_over_the_clean_face's_outermost_heavy_atom_ang": 3.2, "binding_energy_eV": {"r²SCAN": 290.65, "HSE06": 290.74, "PBEsol": 290.75}, "shifts": [{"from": "free InMe3's C bonded to 3 H and In", "eV": {"r²SCAN": 1.3, "HSE06": 1.35, "PBEsol": 1.28}, "initial-state_part_in_r²SCAN_eV": 2.26, "final-state_part_in_r²SCAN_eV": -0.96}], "in_r²SCAN": {"bader_charge_without_and_with_the_hole_e": [-0.38, -1.21], "species'_gain_of_bader_electrons_with_the_hole": 0.13, "correction_for_the_hole's_images_already_included_eV": 3.88}}, {"line": "C 1s", "atom": "C4", "which_is": "C in InMe3, bonded to 3 H and In", "atoms_like_it_with_itself": 1, "bond_lengths_ang": {"H": [1.09, 1.1, 1.1], "In": [2.14]}, "height_over_the_clean_face's_outermost_heavy_atom_ang": 0.5, "binding_energy_eV": {"r²SCAN": 290.8, "HSE06": 290.9, "PBEsol": 290.85}, "shifts": [{"from": "free InMe3's C bonded to 3 H and In", "eV": {"r²SCAN": 1.45, "HSE06": 1.51, "PBEsol": 1.37}, "initial-state_part_in_r²SCAN_eV": 2.83, "final-state_part_in_r²SCAN_eV": -1.38}], "in_r²SCAN": {"bader_charge_without_and_with_the_hole_e": [-0.61, -1.37], "species'_gain_of_bader_electrons_with_the_hole": 0.16, "correction_for_the_hole's_images_already_included_eV": 3.49}}, {"line": "Al 2p3/2", "atom": "Al5", "which_is": "surface Al bonded to 3 N, and to C of the species", "atoms_like_it_with_itself": 1, "bond_lengths_ang": {"N": [1.91, 1.91, 1.94], "species C": [2.0]}, "height_over_the_clean_face's_outermost_heavy_atom_ang": -1.7, "binding_energy_eV": {"r²SCAN": 79.34, "HSE06": 79.34, "PBEsol": 79.21}, "shifts": [{"from": "the substrate's own line", "eV": {"r²SCAN": -0.7, "HSE06": -0.71, "PBEsol": -0.67}, "initial-state_part_in_r²SCAN_eV": -0.76, "final-state_part_in_r²SCAN_eV": 0.06}], "in_r²SCAN": {"bader_charge_without_and_with_the_hole_e": [2.37, 2.56], "correction_for_the_hole's_images_already_included_eV": 3.18}}, {"line": "F 1s", "atom": "F6", "which_is": "surface F bonded to Al, and to In of the species", "atoms_like_it_with_itself": 1, "bond_lengths_ang": {"Al": [1.73], "species In": [2.2]}, "height_over_the_clean_face's_outermost_heavy_atom_ang": -0.1, "binding_energy_eV": {"r²SCAN": 692.22, "HSE06": 692.15, "PBEsol": 692.1}, "in_r²SCAN": {"bader_charge_without_and_with_the_hole_e": [-0.85, -0.05], "correction_for_the_hole's_images_already_included_eV": 3.38}}, {"line": "Al 2p3/2", "atom": "Al7", "which_is": "surface Al bonded to 3 N", "atoms_like_it_with_itself": 1, "bond_lengths_ang": {"N": [1.86, 1.86, 1.86]}, "height_over_the_clean_face's_outermost_heavy_atom_ang": -1.9, "binding_energy_eV": {"r²SCAN": 80.63, "HSE06": 80.68, "PBEsol": 80.43}, "shifts": [{"from": "the substrate's own line", "eV": {"r²SCAN": 0.59, "HSE06": 0.63, "PBEsol": 0.55}, "initial-state_part_in_r²SCAN_eV": 0.56, "final-state_part_in_r²SCAN_eV": 0.03}], "in_r²SCAN": {"bader_charge_without_and_with_the_hole_e": [2.39, 2.57], "correction_for_the_hole's_images_already_included_eV": 3.16}}, {"line": "Al 2p3/2", "atom": "Al8", "which_is": "surface Al bonded to F and 3 N", "atoms_like_it_with_itself": 1, "bond_lengths_ang": {"F": [1.66], "N": [1.9, 1.9, 1.91]}, "height_over_the_clean_face's_outermost_heavy_atom_ang": -1.7, "binding_energy_eV": {"r²SCAN": 79.56, "HSE06": 79.58, "PBEsol": 79.4}, "shifts": [{"from": "the substrate's own line", "eV": {"r²SCAN": -0.48, "HSE06": -0.48, "PBEsol": -0.48}, "initial-state_part_in_r²SCAN_eV": -0.87, "final-state_part_in_r²SCAN_eV": 0.39}], "in_r²SCAN": {"bader_charge_without_and_with_the_hole_e": [2.43, 2.78], "correction_for_the_hole's_images_already_included_eV": 3.13}}, {"line": "Al 2p3/2", "atom": "Al9", "which_is": "surface Al bonded to 3 N and F", "atoms_like_it_with_itself": 1, "bond_lengths_ang": {"N": [1.86, 1.87, 1.92], "F": [1.93]}, "height_over_the_clean_face's_outermost_heavy_atom_ang": -1.8, "binding_energy_eV": {"r²SCAN": 80.92, "HSE06": 80.98, "PBEsol": 80.71}, "shifts": [{"from": "the substrate's own line", "eV": {"r²SCAN": 0.88, "HSE06": 0.92, "PBEsol": 0.83}, "initial-state_part_in_r²SCAN_eV": 0.61, "final-state_part_in_r²SCAN_eV": 0.27}], "in_r²SCAN": {"bader_charge_without_and_with_the_hole_e": [2.43, 2.68], "correction_for_the_hole's_images_already_included_eV": 3.1}}], "agreement_of_the_functionals": {"shifts_whose_sign_they_agree_on": 7, "shifts_whose_sign_they_disagree_on": 0, "other_shifts_within_0.1_eV_of_zero_in_one_or_more": 1, "their_mean_span": "0.09 eV, or 10% of the shifts' mean size"}, "clean_face's_top_atoms'_binding_energies_in_r²SCAN_eV": ["F bonded to Al, 0.0 Å deep: 690.78", "Al bonded to 3 N and 2 F, 1.7 Å deep: 81.33", "F bonded to 2 Al, 0.5 Å deep: 692.13", "Al bonded to F and 3 N, 1.7 Å deep: 80.08", "Al bonded to F and 3 N, 1.8 Å deep: 80.69"], "structure": {"about": "In Å, with z along the outward normal. The atoms with lines are numbered, and the rest of the species and the slab's nearest atoms follow.", "cell_ang": [[10.752, 0.0, 0.0], [-5.376, 9.311, 0.0], [0.0, 0.0, 25.0]], "atoms": ["In1 0.00 0.00 0.00", "C2 -1.20 2.03 -1.29", "C3 1.17 0.80 1.56", "C4 -1.27 -1.32 -1.10", "Al5 -1.29 1.90 -3.28", "F6 1.37 0.27 -1.70", "Al7 -1.29 -1.26 -3.49", "Al8 -1.29 5.00 -3.35", "Al9 4.10 2.04 -3.44", "H -1.86 -2.05 -0.56", "H -0.50 -1.87 -1.66", "H -2.00 -0.66 -1.59", "H -1.90 1.37 -0.76", "H -1.52 3.03 -1.00", "H -0.15 2.02 -0.94", "H 0.57 1.00 2.44", "H 1.96 0.09 1.80", "H 1.60 1.72 1.17", "F -1.23 5.08 -1.70", "Al 1.41 0.35 -3.42", "N 0.51 -1.22 -3.97", "N -2.18 0.30 -3.95", "N 3.10 3.43 -4.16", "N -2.14 -2.86 -3.92", "N 5.88 1.88 -3.96", "N -2.17 3.43 -3.99", "N 0.49 4.98 -3.99", "N -2.19 6.57 -3.96", "N 0.48 1.86 -4.00", "N 3.22 0.41 -3.92", "F -4.16 6.57 -1.70", "F 4.42 3.45 -2.16", "F 6.87 0.33 -1.68", "F 1.63 3.25 -1.78", "F 6.99 3.43 -1.67", "F -3.80 -2.86 -1.67", "Al -3.96 6.52 -3.37", "Al 4.11 4.80 -3.45", "Al 6.76 0.31 -3.35", "Al -2.18 -2.81 -5.85", "N -1.29 -1.24 -6.45", "Al -2.19 0.33 -5.84"]}, "run_times": ["the ground state of a slab in VASP, in PBEsol and then r²SCAN and then HSE06, with its answer to a field (127 atoms): 863 s on 16 vCPUs (AMD EPYC).", "a core hole of a slab in VASP, in PBEsol and then r²SCAN and then HSE06, 9 runs (127 atoms): 376 to 702 s each on 16 vCPUs (AMD EPYC, Intel Xeon)."]}